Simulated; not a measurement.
{"step": "cyclo[CH2CH2CHCHCH]* → CpH* + H*", "abbreviations": {"CpH": "cyclopentadiene, C5H6"}, "face": "Ru(10-11)", "about": "Part of a network of reactions for the thermal atomic layer deposition of Ru on itself. The slab was cut from the crystal at rev-vdW-DF2's lattice (a = 2.711, c = 4.276 Å), and is 6.5 Å thick, with its lowest 50% of atoms held. In rev-vdW-DF2 its surface energy is 10% above that of the lowest face that was tried, (0001). In rev-vdW-DF2's tests of this slab with Cl, CO and an adatom, a finer k-mesh than the energies' moved an energy of adsorption by up to 0.02 eV (1.0%), a wider cell (where the site was the same) by 0.008 eV (0.4%), and more held layers by 0.09 eV (4.8%), where the percentages are of those energies' mean size.", "method": "Plane-wave PAW DFT in our DFT code. rev-vdW-DF2 made the structures and vibrations, from starts that learned potentials proposed, and r²SCAN+rVV10, optB88-vdW and RPBE are single points on those structures. optB88-vdW is close kin to rev-vdW-DF2, so their agreement shows little, and RPBE has no dispersion, so it binds large fragments too weakly. A star marks what is adsorbed. Each fragment is alone in its cell on a clean face, where a film that grows is crowded and rough. Energies are electronic, with no zero-point energy unless they say so. The slab is Ru56, with its lowest 28 atoms held, in a cell of 0.93 nm² by 22.5 Å, with a dipole correction. Its k-mesh is 2×2 shifted for structures and 3×3 for energies, which are extrapolated from a Gaussian smearing of 0.2 eV. Each energy had a search for lower electronic states. rev-vdW-DF2's also tested for a magnet, and the other methods have spin only where it found one. Wavenumbers are with the slab held still, so by the reduced mass the stretch of a bond to one of its atoms is too low, by up to about half where that atom is much the lighter. Reactants and products are each at their lowest found, and apart, from runs that aren't among those timed here. Atoms count as bonded within 1.22 times the sum of their covalent radii plus 0.1 Å, and hollows of different stacking aren't told apart.", "search": "The learned potential PET-MAD began 18 scans and 40 guesses with the bonds half made, and refined the lowest, which it also tried at 24 other places. Another learned potential climbed from 32 copies of the lowest tops. DFT tried 4 of the lowest paths, and a lower one may exist. Moves between sites and conformers are taken to be faster than the step. One calculator jumped between all these structures, which is the likely cause of any warning on its trajectory's energy.", "known_errors": ["Against 15 barriers of small molecules on Ru, Rh, Ir and NiAl, derived from measurements (three are those of functionals that match molecular beams, one of them RPBE), the mean absolute error was 0.41 eV (46% of the mean size) in rev-vdW-DF2, 0.50 (55%) in r²SCAN+rVV10, 0.35 (39%) in optB88-vdW and 0.16 (18%) in RPBE. On average rev-vdW-DF2 put the 7 from the gas 0.56 eV (77%) too low, the 5 splittings on the surface 0.29 eV (31%) too low and the 3 recombinations 0.28 eV (22%) too high. In rev-vdW-DF2, 29 differences between them of over 0.2 eV (0.87 on average) were 58% off, and 86% had the right sign. So rev-vdW-DF2 missed our pass mark (0.2 eV and 25%, with differences under 50% off and 85% right in sign). RPBE met it. Trends between faces are barely tested. No measured case had a halogen, a precursor or a large ligand, or was on Mo or a silicide.", "A random 162 steps were searched again on PET-MAD alone, about three times as hard and from another seed. In rev-vdW-DF2 its top was over 0.1 eV lower (about 14% of a typical barrier) in 24, and that much higher in 11. Only 10 of the lower ones were converged saddles that lead to the products, and those were at most 0.5 eV lower.", "As a test of the program alone, VASP made r²SCAN+rVV10 single points on the same structures for 1099 steps of smaller fragments without spin. Its barriers differed from our DFT code's by a mean 0.004 eV (0.6% of their mean size), and by at most 0.03."], "outcome": "The top is a saddle that was converged on DFT's forces, with a negative curvature along its mode. DFT relaxations from its two sides gave the structures before and after it. Those could stop at 0.05 eV/Å, so either may be a shelf and no true minimum.", "top_above_the_reactants_eV": {"rev-vdW-DF2": 0.12, "r²SCAN+rVV10": 0.13, "optB88-vdW": 0.15, "RPBE": 0.15, "range": "0.03 eV, 22% of their mean size (0.03 eV without RPBE)"}, "reaction_energy_eV": {"rev-vdW-DF2": -0.63, "r²SCAN+rVV10": -0.75, "optB88-vdW": -0.52, "RPBE": -0.34, "range": "0.41 eV, 73% of their mean size (0.23 eV without RPBE)", "signs": "agree"}, "rates": {"about": "By transition-state theory, at kT/h over the highest in free energy of the top and the two sides, with no tunnelling, diffusion or count of equivalent paths. Where two fragments meet, a constant is per site, and is to be multiplied by both coverages. The adsorbate's atoms vibrate harmonically on a rigid slab, with imaginary modes and those under 50 cm⁻¹ raised to that, which understates the entropy of what is loosely bound.", "°C": [200, 300, 400], "forward": {"rev-vdW-DF2_zero_point_change_to_the_top_eV": -0.1, "rev-vdW-DF2_prefactor_over_the_top_at_300_°C_per_s": "1.1e+13", "log10_rate_constant_per_s": {"rev-vdW-DF2": [12.7, 12.9, 12.9], "r²SCAN+rVV10": [12.6, 12.8, 12.9], "optB88-vdW": [12.5, 12.6, 12.7], "RPBE": [12.4, 12.6, 12.7], "range": [0.3, 0.3, 0.2], "range_without_RPBE": [0.2, 0.3, 0.2]}}, "backward": {"rev-vdW-DF2_zero_point_change_to_the_top_eV": 0.03, "rev-vdW-DF2_prefactor_over_the_top_at_300_°C_per_s": "1.8e+13", "log10_rate_constant_per_s": {"rev-vdW-DF2": [4.9, 6.4, 7.5], "r²SCAN+rVV10": [3.4, 5.2, 6.4], "optB88-vdW": [5.8, 7.1, 8.1], "RPBE": [7.6, 8.6, 9.4], "range": [4.2, 3.4, 3.0], "range_without_RPBE": [2.4, 1.9, 1.7]}}}, "in_rev-vdW-DF2": {"apart": {"cyclo[CH2CH2CHCHCH]*": "C to 2 Ru (×2); C to 1 Ru (×2); H to 1 Ru", "CpH*": "C to 2 Ru (×2); C to 1 Ru (×2); H to 1 Ru", "H*": "H to 3 Ru"}, "along_the_path": {"before": {"eV_against_the_top_on_the_structures_mesh": -0.12, "parting_C5–H7_Å": 1.2, "bonded": "C to 2 Ru (×2); C to 1 Ru (×2); H to 1 Ru"}, "top": {"eV_against_the_top_on_the_structures_mesh": 0.0, "parting_C5–H7_Å": 1.52, "bonded": "C to 2 Ru (×2); C to 1 Ru (×2); H to 1 Ru"}, "after": {"eV_against_the_top_on_the_structures_mesh": -0.46, "parting_C5–H7_Å": 2.43, "bonded": "C to 2 Ru (×2); C to 1 Ru (×2); H to 3 Ru"}}, "at_the_top": {"bonds_to_the_slab_Å": {"C1–Ru(s)": [2.21, 2.39], "C3–Ru(s)": [2.19, 2.47], "C5–Ru(s)": [2.23], "H7–Ru(s)": [1.69], "C11–Ru(s)": [2.14]}, "own_bonds_Å": {"C1–C3": 1.49, "C3–C5": 1.47, "C5–C8": 1.53, "C1–C11": 1.46, "C8–C11": 1.52}, "bader_charge_e": -0.4, "bader_charges_e": {"C1": -0.21, "C3": -0.19, "C5": -0.09, "C8": 0.06, "C11": -0.12}, "work_function_eV": {"clean": 5.2, "with_it": 4.21}, "d_band_centre_of_the_bonded_atoms_when_clean_eV": -1.38, "largest_move_of_a_slab_atom_Å": 0.13, "wavenumbers_cm-1": "861i 98 123 195 244 336 382 416 500 545 698 709 772 862 874 895 900 928 946 999 1018 1069 1132 1174 1200 1224 1275 1298 1409 1786 2719 2807 2887 2955 3041 3058", "structure_Å": "C1 0.00 0.00 1.68; H2 0.96 0.53 1.89; C3 -0.04 -1.49 1.72; H4 0.89 -2.06 1.96; C5 -1.31 -1.90 2.34; H6 -1.31 -2.81 2.96; H7 -2.39 -2.46 1.44; C8 -1.97 -0.65 2.91; H9 -1.77 -0.61 4.00; H10 -3.07 -0.63 2.77; C11 -1.25 0.51 2.22; H12 -1.31 1.50 2.68; Ru(s) 1.29 0.59 -0.24; Ru(s) -1.39 0.63 0.09; Ru(s) 1.29 -2.14 -0.26; Ru(s) -1.38 -2.15 0.12"}}, "run_times": ["a search for a fragment's poses with the learned potential PET-MAD (68 atoms): 500 s on 16 vCPUs (Intel Xeon).", "a search for a step's saddles with the learned potential PET-MAD (68 atoms): 354 s on 16 vCPUs (AMD EPYC).", "rev-vdW-DF2 search for a saddle and its ends in our DFT code, with the learned potential PET-MAD choosing the steps, 2 runs (68 atoms): 177 to 1,224 s each on 16 vCPUs (AMD EPYC, Intel Xeon).", "rev-vdW-DF2 relaxation of a slab in our DFT code (56 atoms): 27 s on 16 vCPUs (AMD EPYC).", "rev-vdW-DF2 single point on a slab in our DFT code, with a search for lower electronic states, 3 runs (56 to 68 atoms): 19 to 242 s each on 16 vCPUs (AMD EPYC).", "r²SCAN+rVV10 single point on a slab in our DFT code, with a search for lower electronic states, 2 runs (56 to 68 atoms): 134 to 258 s each on 16 vCPUs (AMD EPYC, Intel Xeon).", "optB88-vdW single point on a slab in our DFT code, with a search for lower electronic states, 2 runs (56 to 68 atoms): 45 to 47 s each on 16 vCPUs (AMD EPYC).", "RPBE single point on a slab in our DFT code, with a search for lower electronic states, 2 runs (56 to 68 atoms): 41 to 65 s each on 16 vCPUs (AMD EPYC, Intel Xeon).", "searches for saddles and their ends with a learned potential, and not DFT (68 atoms): 10 s on one shared H100.", "rev-vdW-DF2 force constants of an adsorbate by finite differences in our DFT code, 2 runs (68 atoms): 355 to 409 s each on 16 vCPUs (AMD EPYC)."]}